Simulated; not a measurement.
{"formula": "AgRu(SO4)2", "space_group": "C2/m", "property": "Mössbauer parameters", "of": {"nucleus": "99Ru"}, "method": {"name": "r²SCAN", "program": "dft", "known_error": "In our tests its isomer shifts missed 11 measured ones by 0.06 mm/s on average, of a range of 1.9."}, "notes": ["The parameters are for atoms at rest. Velocities are for the γ ray of 89.4 keV. The coupling is eQVzz, for the excited level's tabulated quadrupole moment Q of +231 mb (Stone, IAEA, INDC(NDS)-0833, 2021).", "The hyperfine field rests on the calculated magnetic order, leaves out its orbital and dipolar parts, which can be as large, and isn't given as a value. In our tests on two oxides, with parallel spins, it was 0.9 and 2.9 times the measured one.", "The isomer shift is against Ru metal, from the density at the nucleus by a straight line that is fitted to the measured shifts of 11 sites. Four of those are complex ions, which we calculated in salts of our own choice. We haven't compared this nucleus's calculated couplings with measured ones.", "The gradients are those of the magnetic state, whose order, uneven filling of the orbitals or slight distortion can give a site a gradient or an asymmetry that the structure's symmetry forbids.", "The gradient at Ru depends on how its open d shell is filled, which spin–orbit coupling, left out here, can change. In our tests on four salts of Fe with nearly degenerate d orbitals, the splittings were mostly 1.6 to 3 times too large.", "Where the asymmetry is near 1, the signs and Vzz's axis say little.", "The remaining notes are on the crystal's structure and ground state.", "r²SCAN can choose the wrong magnetic order, or give one to a crystal that really has none."], "caution": "The crystal's structure or ground state is in some doubt; see the notes after the results.", "structure": {"cell": {"a": 8.05, "b": 5.175, "c": 7.312, "beta": 89.38}, "sites": [["Ag", "2a", 0, 0, 0], ["Ru", "2c", 0, 0, 0.5], ["S", "4i", 0.3619, 0, 0.2859], ["O", "4i", 0.252, 0, 0.4476], ["O", "4i", 0.2829, 0, 0.1099], ["O", "8j", 0.0248, 0.2666, 0.7026]], "relaxed_in": "r²SCAN", "starting_structure": "a calculated one, made by putting other elements into a structure from the Materials Project or the Crystallography Open Database and relaxing it with the learned potential PET-OMat"}, "values": {"sites": {"Ru": {"isomer_shift_mm_per_s": -0.73, "quadrupole_coupling_mm_per_s": -1.2, "Vzz_1e21_V_per_m2": -15.5, "asymmetry": 0.89, "Vzz_axis": "at 69° to its shortest bond (to O)", "contact_hyperfine_field_T": null}}}, "ground_state": {"method": "r²SCAN", "program": "dft", "energy_above_hull_meV_per_atom": 0, "magnetic_order": "antiferromagnetic"}, "notes_on_the_results": {"notes": ["At Ru the calculation gives a contact hyperfine field of size 21.6 T.", "By Löwdin's projections, Ru's d orbitals hold 6.38 electrons, and dxy + dx²−y² − (dxz + dyz)/2 − dz² is −0.50, with z along the axis of Vzz. These counts move charge from anions to cations, so they compare only between sites with like neighbours, and to about 0.03 electron. A positive imbalance makes Vzz more positive, but uneven p orbitals, which aren't counted, often outweigh it.", "The remaining notes are on the crystal's structure and ground state.", "Without a U, the gap in r²SCAN of a compound with moments on an open d shell can be several times too narrow.", "The ground state leaves out spin–orbit coupling, which is strong on Ru, and can change or remove the moments, and with them the order and any gap."]}, "run_times": {"this_property": ["r²SCAN single point with electric field gradients (24 atoms, 144 k-points, spin-polarised): 38 s on 16 vCPUs (AMD EPYC).", "r²SCAN single point (24 atoms, 144 k-points, spin-polarised): 49 s on 16 vCPUs (AMD EPYC).", "Together these used 23 vCPU-minutes."]}}